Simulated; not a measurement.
{"formula": "ScPt3In2", "space_group": "Cmmm", "property": "plasma frequency and Fermi velocity", "method": {"name": "r²SCAN", "program": "The DFT code and BoltzTraP2 26.3.1", "known_error": "In our tests on 28 metals, its plasma frequencies missed the measured ones by 13% in the median and were mostly too high, most of all in the magnets Fe and FeSn, at 1.7 and 2.6 times the measured."}, "notes": ["BoltzTraP2 interpolated the bands from 430 irreducible k-points. The sums over the Fermi surface are at 300 K, without spin–orbit coupling. The plasma frequency is Drude's, unscreened. All electrons are taken to have one mean free path λ, which isn't calculated. Correlations that make electrons heavier are left out."], "values": {"plasma_frequency_eV": 4.03, "rms_fermi_velocity_1e5_m_per_s": 6.37, "resistivity_times_mean_free_path_1e-16_ohm_m2": 21.0, "lowest_plasma_frequency_eV": 2.15, "highest_plasma_frequency_eV": 5.77, "resistivity_times_mean_free_path_along_best_axis_1e-16_ohm_m2": 10.8, "resistivity_times_mean_free_path_along_worst_axis_1e-16_ohm_m2": 55.7}, "structure": {"cell": {"a": 4.864, "b": 14.685, "c": 5.929}, "sites": [["Sc", "4i", 0, 0.164, 0], ["Pt", "4k", 0, 0, 0.2537], ["Pt", "8n", 0, 0.3269, 0.2464], ["In", "2b", 0.5, 0, 0], ["In", "2c", 0.5, 0, 0.5], ["In", "4j", 0, 0.1661, 0.5]], "relaxed_in": "r²SCAN", "starting_structure": "a calculated one from the Alexandria database"}, "ground_state": {"method": "r²SCAN", "program": "dft", "energy_above_hull_meV_per_atom": 83, "magnetic_order": "none"}, "notes_on_the_results": {"notes": ["The plasma frequency is 5.77 eV along a, 3.29 along b and 2.15 along c, with a root mean square of 4.03. On their own k-mesh, these sums have 0.27 states per eV and atom at the Fermi level.", "The resistivity times λ is 10.8 × 10⁻¹⁶ Ω m² along a, 30.9 along b and 55.7 along c, with a harmonic mean of 21.0."]}, "run_times": {"this_property": ["r²SCAN single point with band energies, 5 runs (12 atoms, 200 k-points): from 7 s (bands at 80 k-points) to 57 s (bands at 430 k-points) on 16 vCPUs, summing to 2.6 min.", "BoltzTraP2, band interpolation and Boltzmann transport, 3 runs (12 atoms, 6 bands): from 5 s (80 irreducible k-points) to 9 s (430 irreducible k-points) on 4 vCPUs (AMD EPYC), summing to 19 s.", "Together these used 44 vCPU-minutes."]}}